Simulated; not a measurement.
{"formula": "CaAu3Al7", "space_group": "R-3c", "property": "surface energy and work function", "of": {"face": "(1 1 -2 3)", "terminations": ["Ca, with Al at 0.34 Å beneath it as cut", "Al, with Al at 0.10 Å and 2 Al at 0.33 Å beneath it as cut"]}, "method": {"name": "r²SCAN on a slab", "program": "dft", "known_error": "In our r²SCAN tests, work functions were 0.2 eV too low on average and up to 0.7 (37 faces of 16 crystals), and five elements' mean surface energies within 21% of measurement; compounds' are untested."}, "notes": ["The surface stress is rough: in our test on one face of a metal, it went from 0.8 to 1.9 N/m with the mesh and the thickness.", "The cut breaks 12.3 Ca–Al (3.34 to 3.36 Å), 11.5 Al–Al (2.79 to 2.92 Å), 10.6 Au–Al (2.59 to 2.66 Å) and 4.4 Ca–Au (3.24 Å) bonds per nm², for the two new faces together.", "The slab's two sides differ, so its energy and stress are their means, and any pair of numbers is in the order of the terminations.", "The slab is bare and stoichiometric. A learned potential (PET-OMat) chose its cut and starting positions, from which r²SCAN relaxed it, with its middle held. A reconstruction may have been missed, and no other thickness was tried.", "The values leave out spin–orbit coupling."], "caution": "Some of these results are doubtful; see the notes after them.", "values": {"mean_surface_energy_J_per_m2": 1.14, "work_function_eV": [3.69, 4.31], "mean_tensile_surface_stress_averaged_over_directions_N_per_m": 1.0, "outer_atoms_move_out_from_slab_middle_A": [{"Ca": -0.1}, {"Al": -0.45}]}, "structure": {"cell": {"a": 8.05, "c": 21.233}, "sites": [["Ca", "6b", 0, 0, 0], ["Au", "18e", 0.3254, 0, 0.25], ["Al", "6a", 0, 0, 0.25], ["Al", "36f", 0.0098, 0.2048, 0.1377]], "relaxed_in": "r²SCAN", "starting_structure": "a calculated one from the Materials Cloud three-dimensional crystals database, as copied in the data set Massive Atomic Diversity", "slab": {"atoms": 66, "thickness_A": 10.5, "surface_cell": {"a": 8.47, "b": 13.94, "gamma": 74.1}}}, "ground_state": {"method": "r²SCAN", "program": "dft", "energy_above_hull_meV_per_atom": 13, "magnetic_order": "none"}, "notes_on_the_results": {"notes": ["Relaxing forms new Au–Al bonds of 2.70 Å in place of severed ones.", "It moves Al atoms by up to 1.2 Å, so the values are of a face that has rearranged, and may no longer end as it was cut.", "Another cut of this face gives 1.22 J/m², as the mean of its two sides."]}, "run_times": {"this_property": ["The learned potential PET-OMat, first guess at the structure, which DFT may not use (22 atoms): 9 s on 4 vCPUs (AMD EPYC).", "The learned potential PET-OMat, screening and relaxations of candidate slabs, 3 runs (at most 112 atoms): from 2.0 min (1 face) to 6.0 min (14 faces) on 16 vCPUs (AMD EPYC), summing to 10 min.", "r²SCAN relaxation in a fixed cell, 7 runs (cell with vacuum): from 39 s (44 atoms, 25 k-points, 5 steps) to 2.5 min (66 atoms, 15 k-points, 6 steps) on 16 vCPUs (AMD EPYC), summing to 14 min.", "r²SCAN single point, 12 runs: from 34 s (22 atoms, 490 k-points) to 2.4 min (66 atoms, 28 k-points, cell with vacuum) on 16 vCPUs (AMD EPYC), summing to 20 min.", "Together these used 12 vCPU-hours.", "These runs were for 7 cuts of its faces together."]}}